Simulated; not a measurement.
{"formula": "Pd6GeAs2", "space_group": "P-62m", "property": "relaxed structure and formation energy", "method": {"name": "r²SCAN", "program": "dft", "known_error": "On compounds other than oxides and halides in our tests, it missed measured formation enthalpies by 0.06 eV per atom and volumes by 1.6% on average. Its competing phases and elements may have used any of our builds. Put on one zero, their energies agreed within 0.13 meV per atom in nine of ten, but about one magnetic run in fifty ended in another state."}, "notes": ["A learned potential took the relaxation's first steps, and DFT finished it. No distortion of lower symmetry was looked for, except any that an order of spins or orbitals brings, so the crystal may be unstable against one.", "The hull is built from a list of measured and predicted phases of these elements, in the same method. Most of those were relaxed by a learned potential and then loosely by DFT, which in a few left the potential's cell as it was.", "In our tests the cohesive energies of 22 transition metals missed by 0.4 eV per atom on average, and a compound carries its elements' errors in proportion.", "The states at the Fermi level are averaged over about 0.1 eV.", "A label such as Pd1 counts that element's sites, in the structure's order.", "Our list of phases has no other structure of this formula, so none was compared."], "values": {"formation_energy_eV_per_atom": -0.438, "energy_above_hull_meV_per_atom": 0, "cohesive_energy_eV_per_atom": 4.24, "band_gap_eV": 0.0, "states_at_fermi_level_per_eV_per_atom": 0.46, "unenhanced_sommerfeld_coefficient_mJ_per_K2_per_mol_of_atoms": 1.09, "density_g_per_cm3": 10.34, "volume_Å3_per_atom": 15.37, "magnetic_order": "none", "dimensions_of_bonding": 3, "is_polar": false, "nearest_neighbours_Å": {"Pd–As": 2.49, "Pd–Ge": 2.52}, "neighbours": {"Pd1": "1 Ge at 2.61 Å, 4 As at 2.73 Å and 6 Pd (2 at 2.91 and 4 at 2.92 Å)", "Pd2": "2 As at 2.49 Å, 2 Ge at 2.52 Å and 8 Pd (2 at 2.91, 4 at 2.92 and 2 at 3.07 Å)", "Ge": "9 Pd (6 at 2.52 and 3 at 2.61 Å) [tricapped trigonal prism]", "As": "9 Pd (3 at 2.49 and 6 at 2.73 Å)"}, "shortest_distances_of_other_pairs_Å": {"Ge–Ge": 3.58}, "lowest_mixture_of_other_formulas": [{"formula": "Pd4GeAs", "space_group": "Pnma", "share_of_atoms": 0.667, "formation_energy_eV_per_atom": -0.458, "structure_is_by_analogy": true}, {"formula": "Pd7As3", "space_group": "R-3", "share_of_atoms": 0.303, "formation_energy_eV_per_atom": -0.376, "structure_is_by_analogy": true}, {"formula": "PdAs2", "space_group": "Pa-3", "share_of_atoms": 0.03, "formation_energy_eV_per_atom": -0.345, "structure_is_from": "the Materials Project"}], "energy_above_that_mixture_meV_per_atom": -8}, "structure": {"cell": {"a": 6.679, "c": 3.581}, "sites": [["Pd", "3f", 0.391, 0, 0], ["Pd", "3g", 0.7349, 0, 0.5], ["Ge", "1a", 0, 0, 0], ["As", "2d", "1/3", "2/3", 0.5]], "relaxed_in": "r²SCAN", "before_relaxation": {"source": "a guess, made by putting other elements into another crystal's structure, and relaxing or resizing it with learned potentials", "space_group": "P-62m", "cell": {"a": 6.617, "c": 3.667}, "sites": [["Pd", "3f", 0.3943, 0, 0], ["Pd", "3g", 0.739, 0, 0.5], ["Ge", "1a", 0, 0, 0], ["As", "2d", "1/3", "2/3", 0.5]]}}, "notes_on_the_results": {"notes": ["Through its 4 As, Pd1 shares edges with 8 Pd, and corners with 16 Pd (Pd–As–Pd 68 to 139°). Through its 2 As, Pd2 shares edges with 2 Pd, and corners with 12 Pd (Pd–As–Pd 68 to 139°). That count leaves out Ge.", "The formation energy is relative to fcc Pd (ferromagnetic in r²SCAN, unlike the real metal; the moments lower that metal by about 10 meV per Pd atom), diamond Ge and black As (not its usual form).", "The relaxed crystal is itself among the listed phases, one built by analogy with a form of Pd₆GeSb₂.", "No lower state came from starting with parallel spins."]}, "run_times": {"relaxation_and_ground_state": ["The learned potential PET-MAD, first guess at the structure, which DFT may not use (9 atoms): 10 s on 4 vCPUs (AMD EPYC).", "r²SCAN single point, 5 runs (9 atoms): from 9 s (270 k-points, light settings) to 21 s (896 k-points) on 4 vCPUs (AMD EPYC), summing to 78 s.", "r²SCAN relaxation (9 atoms, 360 k-points, 8 steps): 28 s on 4 vCPUs (AMD EPYC).", "r²SCAN relaxation (9 atoms, 896 k-points, 5 steps): 15 s on 16 vCPUs (AMD EPYC).", "r²SCAN single point with band energies (9 atoms, 396 k-points, bands at 148 k-points): 36 s on 4 vCPUs (AMD EPYC).", "Together these used 14 vCPU-minutes."]}}